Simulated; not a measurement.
{"formula": "Tl3Pb2BiSe6", "space_group": "C2/m", "property": "relaxed structure and formation energy", "method": {"name": "r²SCAN+rVV10", "program": "dft"}, "notes": ["A learned potential took the relaxation's first steps, and DFT finished it. No distortion of lower symmetry was looked for, except any that an order of spins or orbitals brings, so the crystal may be unstable against one.", "The values with spin–orbit coupling rest on a further run, with no atom moved. All the others leave it out. In our tests on four compounds of Pb, formation energies lay 0.12 eV per atom below measured enthalpies on average without the coupling, and 0.03 below with it.", "The hull is built from a list of measured and predicted phases of these elements, in the same method. Most of those were relaxed by a learned potential and then loosely by DFT, which in a few left the potential's cell as it was.", "Without spin–orbit coupling, which lowers free atoms of Tl, Pb, Bi and Po, the cohesive energy is too high.", "The states at the Fermi level are averaged over about 0.1 eV.", "A label such as Tl1 counts that element's sites, in the structure's order.", "The formation energy is relative to hcp Tl, fcc Pb, rhombohedral Bi and trigonal Se.", "Our list of phases has no other structure of this formula, so none was compared."], "structure": {"cell": {"a": 7.443, "b": 12.851, "c": 7.524, "beta": 109.19}, "sites": [["Tl", "2a", 0, 0, 0], ["Tl", "4g", 0, 0.3312, 0], ["Pb", "4h", 0, 0.1658, 0.5], ["Bi", "2d", 0, 0.5, 0.5], ["Se", "4i", 0.2559, 0, 0.7409], ["Se", "8j", 0.2413, 0.337, 0.7364]], "relaxed_in": "r²SCAN+rVV10", "before_relaxation": {"source": "a calculated one from the Alexandria database", "space_group": "C2/m", "cell": {"a": 7.524, "b": 13.001, "c": 7.698, "beta": 109.14}, "sites": [["Tl", "2a", 0, 0, 0], ["Tl", "4g", 0, 0.3322, 0], ["Pb", "4h", 0, 0.1656, 0.5], ["Bi", "2d", 0, 0.5, 0.5], ["Se", "4i", 0.2551, 0, 0.737], ["Se", "8j", 0.2411, 0.3375, 0.7342]]}}, "values": {"formation_energy_eV_per_atom": -0.479, "energy_above_hull_meV_per_atom": 36, "cohesive_energy_eV_per_atom": 3.15, "band_gap_eV": 0.0, "states_at_fermi_level_per_eV_per_atom": 0.46, "unenhanced_sommerfeld_coefficient_mJ_per_K2_per_mol_of_atoms": 1.08, "density_g_per_cm3": 8.36, "volume_Å3_per_atom": 28.32, "magnetic_order": "none", "formation_energy_with_spin_orbit_eV_per_atom": -0.399, "band_gap_with_spin_orbit_eV": 0.0, "states_at_fermi_level_with_spin_orbit_per_eV_per_atom": 0.47, "dimensions_of_bonding": 3, "is_polar": false, "nearest_neighbours_Å": {"Bi–Se": 2.95, "Pb–Se": 3.02, "Tl–Se": 3.08}, "neighbours": {"Tl1": "6 Se (4 at 3.09 and 2 at 3.14 Å) [TlSe₆ octahedron, angles 86 to 94°]", "Tl2": "6 Se (4 at 3.08 and 2 at 3.13 Å) [TlSe₆ octahedron, angles 86 to 93°]", "Pb": "6 Se (4 at 3.02 and 2 at 3.03 Å) [PbSe₆ octahedron]", "Bi": "6 Se (4 at 2.95 and 2 at 2.96 Å) [BiSe₆ octahedron]", "Se1": "1 Bi at 2.96 Å, 2 Pb at 3.03 Å and 3 Tl (2 at 3.08 and 1 at 3.14 Å)", "Se2": "1 Bi at 2.95 Å, 2 Pb at 3.02 Å and 3 Tl (1 at 3.08, 1 at 3.09 and 1 at 3.13 Å)"}, "lowest_mixture_of_other_formulas": [{"formula": "PbSe", "space_group": "Fm-3m", "share_of_atoms": 0.333, "formation_energy_eV_per_atom": -0.669, "structure_is_from": "the Materials Project"}, {"formula": "TlSe", "space_group": "I4/mcm", "share_of_atoms": 0.333, "formation_energy_eV_per_atom": -0.371, "structure_is_from": "the Materials Project"}, {"formula": "TlBiSe2", "space_group": "R-3m", "share_of_atoms": 0.333, "formation_energy_eV_per_atom": -0.505, "structure_is_from": "the Materials Project"}], "energy_above_that_mixture_meV_per_atom": 36}, "notes_on_the_results": {"notes": ["Through its 6 Se, each Tl shares edges with 6 Tl, 4 Pb and 2 Bi, and corners with 4 Pb and 2 Bi. Through its 6 Se, Pb shares edges with 6 Tl, 3 Pb and 3 Bi, and corners with 6 Tl. Through its 6 Se, Bi shares edges with 6 Tl and 6 Pb, and corners with 6 Tl.", "No lower state came from starting with parallel or opposed spins."], "on_the_method": {"known_error": "On compounds with a large volume per atom in our tests, it missed measured formation enthalpies by 0.06 eV per atom and volumes by 1.7% on average. Its competing phases and elements may have used any of our builds. Put on one zero, their energies agreed within 0.13 meV per atom in nine of ten, but about one magnetic run in fifty ended in another state."}}, "run_times": {"relaxation_and_ground_state": ["The learned potential PET-MAD, first guess at the structure, which DFT may not use (12 atoms): 14 s on 4 vCPUs (AMD EPYC).", "r²SCAN+rVV10 single point (12 atoms, 3×3×3 k-mesh, spin-polarised): 25 s on 4 vCPUs (Intel Xeon).", "r²SCAN+rVV10 single point, 11 runs: from 6 s (12 atoms, 108 k-points, light settings) to 37 s (24 atoms, 72 k-points, spin-polarised, light settings) on 16 vCPUs (Intel Xeon), summing to 3.8 min.", "r²SCAN+rVV10 relaxation, 2 runs (12 atoms): 28 s (5×5×5 k-mesh, 7 steps) and 48 s (256 k-points, 4 steps) on 16 vCPUs (Intel Xeon).", "r²SCAN+rVV10 single point with band energies (12 atoms, 135 k-points, bands at 211 k-points): 37 s on 16 vCPUs (Intel Xeon).", "r²SCAN+rVV10 single point with density of states (12 atoms, 63 k-points, 504-point k-mesh for the density of states): 28 s on 16 vCPUs (Intel Xeon).", "r²SCAN+rVV10+SOC single point with density of states (12 atoms, 63 k-points, 504-point k-mesh for the density of states): 96 s on 16 vCPUs (Intel Xeon).", "Together these used 2.1 vCPU-hours."]}}